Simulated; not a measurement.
{"formula": "HfO2", "space_group": "Pbca", "property": "point defect", "of": {"defect": "interstitial H"}, "method": {"name": "r²SCAN supercell at one k-point, searched from several starting structures in PBEsol, corrected for its size, and set against HSE06's band edges, with the energies of the states that are stable or nearly so from a larger supercell of 192 atoms", "program": "VASP 6.6.1, with our DFT code for the band edges and the permittivity, and pydefect 0.10.1 for the correction", "known_error": "Hydrogen's levels were 0.07 eV from measured ones on average in eight semiconductors, though in wide gaps it came out deep where a shallow state is also seen; formation energies were 0.5 eV off for Schottky and Frenkel pairs, nearly all in halides, and a like calculation of neutral oxygen vacancies was 0.8 eV off; those tests had no larger supercell."}, "notes": ["Charges from +1 to −1 were calculated, in a supercell of 96 atoms whose images lie 10.5 Å apart. There, at one mean-value k-point, away from Γ, VASP relaxed 18 defect structures with PBEsol, and then, with r²SCAN, the best at each charge that the defect held. A relaxation stops, often at its first step in the second functional, once it is predicted to gain under 4 meV more in the first or 8 meV in the second, and that gain is counted. One that runs out of steps may have up to 50 meV left. The size correction (after Kumagai and Oba) uses a static permittivity of 19 to 23 by axis.", "Only its likeliest places were calculated, so a lower one may have been missed. Only the nearest neighbours are listed, so longer bonds may be left out. HSE06 often makes so wide a gap too narrow, by a few tenths of an eV or, in the widest, by over 2 eV, so levels may lie further from one edge or both than is given, and one just inside the true gap may be missed. The edges' error also passes into the formation energies of charged states, and of those with a shallow or localised carrier.", "The remaining notes are on the crystal's structure and ground state.", "The measured crystal that matches it was made under high pressure, and may be only metastable at normal pressure.", "A real form can lie above another if it is made at high pressure or temperature. DFT can also misrank two forms, as r²SCAN puts rutile above anatase, and hcp Co above bcc.", "The gap in r²SCAN is typically 20 to 30% too narrow, by our tests."], "structure": {"cell": {"a": 5.063, "b": 10.012, "c": 5.23}, "sites": [["Hf", "8c", 0.2453, 0.1155, 0.0351], ["O", "8c", 0.0023, 0.0229, 0.7385], ["O", "8c", 0.1275, 0.7102, 0.3742]], "relaxed_in": "r²SCAN", "starting_structure": "a measured one from the Crystallography Open Database"}, "values": {"host_band_gap_eV": 5.97, "stable_charges": [1, -1], "transition_levels": [{"charges": "+1/-1", "above_valence_band_eV": 4.18, "below_conduction_band_eV": 1.79}], "formation_energy_with_fermi_level_at_valence_band_top_eV": {"+1": -1.91, "-1": 6.46}, "formation_energy_with_fermi_level_in_mid_gap_eV": 1.07, "growth_for_these_energies": {"favours_the_defect": "most", "chemical_potentials_from_elements_at_0_K_eV": {"H": -0.71}, "in_equilibrium_with": ["H₂ gas at 1000 K and 1 bar"]}}, "ground_state": {"method": "r²SCAN", "program": "our DFT code", "energy_above_hull_meV_per_atom": 15, "magnetic_order": "none"}, "notes_on_the_results": {"notes": ["Aligned by the mean electrostatic potential, HSE06's valence-band top lies 0.72 eV below r²SCAN's, and its conduction-band bottom 0.46 eV above r²SCAN's, whose gap is 4.79 eV with the supercell's settings. These values leave out spin–orbit coupling, which hardly changes the ground state's gap. Unless it is said below, a deep level stays put while those edges move, so its depth changes by that edge's shift.", "With r²SCAN, VASP also relaxed the states that are stable or nearly so in a larger supercell, of 192 atoms whose images lie 14.2 Å apart, and corrected them likewise. That changed their energies by 0.00 eV at +1, 0.00 eV at 0 and 0.00 eV at −1. The results include those changes, while the structures and any other state's energy are the first cell's. Counting from the valence-band top, the first cell alone gave (+1/−1) at 4.18 eV.", "The level (+1/−1) takes more than one electron at once (negative U), and there the charge 0 lies 1.32 eV higher.", "At a charge of +1, it has 1 O at 0.98 Å. At a charge of −1, it has 2 Hf at 1.95 to 2.00 Å and 5 O at 2.06 to 2.28 Å, and one O atom has moved 0.7 Å away from it.", "With the Fermi level at the valence-band top, the formation energy is 3.59 eV at a charge of 0. By these runs that charge is never stable.", "H₂ is taken as no richer than at 1000 K and 1 bar, and all else is at 0 K. Steam and hydrogen's other gaseous compounds are counted only as solids at 0 K, so in a crystal that hydrogen reduces easily the true formation energy is higher. With the Fermi level less than 1.91 eV above the valence-band top its energy is below zero, so it would form until it had pushed the Fermi level back.", "The remaining notes are on the crystal's structure and ground state.", "The crystal lies 15 meV per atom above another structure of this formula, a measured one (COD 1528988) in space group P2_1/c."]}, "run_times": {"this_property": ["Our DFT code, r²SCAN single point (24 atoms, 48 k-points): 27 s on 4 vCPUs (AMD EPYC 7R43).", "Our DFT code, HSE06 single point with band energies (24 atoms, 18 k-points, bands at 8 k-points): 4.3 min on 16 vCPUs (Intel Xeon).", "Our DFT code, r²SCAN single point with band energies (24 atoms, 64 k-points, bands at 4 k-points): 20 s on 4 vCPUs (AMD EPYC).", "Our DFT code, r²SCAN DFPT Γ-point phonons, permittivity and Born charges with their ground state (24 atoms, 48 k-points, further k-points of its own for the field's response): 2.5 min on 4 vCPUs (AMD EPYC 9R05).", "pydefect, finite-size charge corrections, 26 runs: 2 to 6 s each on 4 vCPUs, summing to 80 s.", "Its runs, timed or not, include those on the perfect crystal, and any on an element, but not those behind its hull of competing phases."]}}